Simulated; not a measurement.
{"reaction": "Zn(dmap)2 → Zn(dmap) + dmap", "what": "Loss of dmap from bis(1-dimethylamino-2-propoxo)zinc as a radical, in the gas", "ligands": {"dmap": "1-dimethylamino-2-propoxo"}, "about": "Each species is calculated as one uncharged molecule in vacuum, in its lowest form found, whatever its form in a real solid, liquid or vapour. Molecules are chosen to fill series, and some have never been made.", "series": ["Loss of dmap from M(dmap)2 as a radical, in the gas", "Loss of X from ZnX2 as a radical, in the gas"], "method": {"program": "The DFT code, in Gaussian basis sets, with all electrons and scalar relativity (X2C).", "structures": "Shapes, conformers and spins were searched with the learned potential OrbMol-v2. The lowest few of each spin were then relaxed in PBE0-D3(BJ), which also gave the harmonic vibrations. That used x2c-TZVPPall on C and H, and the energies' basis on other atoms.", "energies": "Single points on those structures, each with a search for lower electronic states, in x2c-TZVPPall (quadruple zeta from K on) with added diffuse functions, and with no counterpoise correction. Open shells are unrestricted, and so is a singlet where that lowers it. Each species has the spin that is lowest in ωB97M-V, which is the main method. ωB97M(2) is a double hybrid.", "CCSD(T)": "On restricted Hartree–Fock orbitals, in x2c-TZVPPall, plus MP2's change on going to x2c-QZVPPall with added diffuse functions. Hf to Hg instead have cc-pwCVTZ-PP and cc-pwCVQZ-PP, with core potentials. The valence is correlated, with any shells just under it, and the rest is frozen. It isn't extrapolated to a complete basis.", "thermal_terms": "An ideal gas at 1 bar, of rigid rotors with PBE0-D3(BJ)'s unscaled harmonic vibrations. The entropy of modes under about 100 cm⁻¹ is damped by Grimme's formula. Only one conformer counts, so entropies and free energies of floppy molecules are rough. All the methods share these terms, and the spin–orbit shift.", "charges_and_bond_orders": "Intrinsic charges and spin populations come from the DFT code's own form of intrinsic atomic orbitals, and bond orders are Wiberg–Mayer indices in similar orbitals.", "spin_orbit_coupling": "Only degenerate radicals' first-order lowering is counted, from their PBE0 orbitals, or for a free atom from the DFT code's built-in PBE atom."}, "check_against_measurements": "This reaction counts as unchecked, as the check had too few cases like it. On 36 measured main-group bond enthalpies (nearly all to H, halogens or alkyls, and none of them to Ga or In), ωB97M-V is off by a mean of 10 kJ/mol (3.1%), and passes the marks that were set beforehand.", "check_of_the_search": "Of 139 random reactions that were searched again, with 2.5 times the effort and other random starts, 0 of 263 species and 2 of 32 saddles came out over 4 kJ/mol lower. The largest fall in a barrier was 41 kJ/mol (13%). The reaction enthalpies moved by a mean of 0.1 kJ/mol (0.04%). That leaves out 1 whose repeat hadn't ended.", "doubts": ["Some of these results are doubtful; see the notes after them."], "products_less_reactants": {"enthalpy_at_298_K_kJ_per_mol": {"ωB97M-V": 417.7, "PBE0-D3(BJ)": 387.5, "r²SCAN-D4": 374.6, "ωB97M(2)": 425.0, "CCSD(T)": 448.6}, "agreement": "The 5 values agree on its sign. They span 74 kJ/mol, or 18% of ωB97M-V's.", "its_parts_kJ_per_mol": {"ωB97M-V electronic energy": 428.5, "spin–orbit shift": 0.0, "PBE0-D3(BJ) zero-point energy": -11.7, "heating to 298 K": 0.9}, "PBE0-D3(BJ)_entropy_at_298_K_J_per_mol_K": 225, "ωB97M-V_Gibbs_energy_at_1_bar_kJ_per_mol": {"298 K": 351, "500 K": 303, "700 K": 256}, "D3(BJ)_dispersion's_part_of_PBE0's_value_kJ_per_mol": 23.7}, "the_broken_bond_in_PBE0-D3(BJ)": {"ligand": "dmap", "binds": "by 2 of its 2 possible donor atoms", "distances_Å": {"Zn–O": 1.862, "Zn–N": 2.176}, "sum_of_those_bonds'_orders": 0.48, "ligand's_intrinsic_charge_e": -0.73, "ligand's_Bader_charge_e": -0.62, "electronic_energy_to_part_the_unrelaxed_fragments_kJ_per_mol": 435, "their_relaxation_afterwards_kJ_per_mol": {"the rest": -2, "the ligand": -35}}, "ceilings_on_the_rate": {"method": "A rough ceiling, as no path was searched: the equilibrium constant, times the rate at which the two products would rejoin if every collision of hard spheres 5 Å across did so, and at most kT/h. A barrier to rejoining, a change of spin or the need to line up makes the real rate lower, perhaps by powers of ten. It's the forward rate alone, in the high-pressure limit, so a small molecule at a reactor's pressure can be far slower, and a surface far faster. The rates aren't checked against measurements, and an error of 10 kJ/mol changes one 8-fold at 300 °C. The methods share their entropies, whose error can be tenfold too, and isn't in the spread.", "200 °C": {"log10_of_the_rate_per_s": {"ωB97M-V": -24.5, "PBE0-D3(BJ)": -21.1, "r²SCAN-D4": -19.7, "ωB97M(2)": -25.3, "CCSD(T)": -27.9}, "spread_across_methods_in_powers_of_ten": 8.2, "in_ωB97M-V": {"set_by": "the products' parting", "ΔH_kJ_per_mol": 416, "log10_of_the_prefactor_of_exp(−ΔH/RT)_per_s": 21.5}}, "300 °C": {"log10_of_the_rate_per_s": {"ωB97M-V": -16.4, "PBE0-D3(BJ)": -13.7, "r²SCAN-D4": -12.5, "ωB97M(2)": -17.1, "CCSD(T)": -19.2}, "spread_across_methods_in_powers_of_ten": 6.7, "in_ωB97M-V": {"set_by": "the products' parting", "ΔH_kJ_per_mol": 415, "log10_of_the_prefactor_of_exp(−ΔH/RT)_per_s": 21.4}}, "400 °C": {"log10_of_the_rate_per_s": {"ωB97M-V": -10.7, "PBE0-D3(BJ)": -8.4, "r²SCAN-D4": -7.4, "ωB97M(2)": -11.3, "CCSD(T)": -13.1}, "spread_across_methods_in_powers_of_ten": 5.7, "in_ωB97M-V": {"set_by": "the products' parting", "ΔH_kJ_per_mol": 414, "log10_of_the_prefactor_of_exp(−ΔH/RT)_per_s": 21.4}}}, "species": [{"species": "Zn(dmap)2", "name": "bis(1-dimethylamino-2-propoxo)zinc", "formula": "C10H24N2O2Zn", "spin": "singlet", "starts_relaxed": {"by the learned potential": 32, "by DFT, until clearly higher": 2}, "in_PBE0-D3(BJ)": {"bonds_to_the_centre": [{"ligand": "dmap", "count": 2, "binds": "by 2 of its 2 possible donor atoms", "distances_Å": {"Zn–O": 1.862, "Zn–N": 2.176}, "sum_of_those_bonds'_orders": 0.48, "ligand's_intrinsic_charge_e": -0.73}], "angles_degrees": {"N–Zn–N": [123], "N–Zn–O": [87, 107], "O–Zn–O": [153]}, "centre's_charge_e": {"intrinsic": 1.45, "Bader": 1.24}, "dipole_moment_D": 3.75, "highest_filled_level_eV": -6.1, "orbital_gap_eV": 5.75, "zero_point_energy_kJ_per_mol": 904.5, "entropy_at_298_K_J_per_mol_K": 575, "strongest_harmonic_infrared_bands_[cm⁻¹,km/mol]": [[967, 113], [1174, 196], [2891, 179], [2996, 133], [3002, 230]], "atoms_Å": "Zn 0.000 0.000 0.000; O 0.361 0.610 1.722; C -0.776 0.904 2.450; C -0.472 1.923 3.534; C -1.888 1.445 1.541; N -2.061 0.598 0.359; C -2.724 1.290 -0.733; C -2.767 -0.642 0.667; H -1.166 -0.002 2.954; H 0.302 1.534 4.195; H -0.098 2.846 3.083; H -1.356 2.156 4.133; H -2.836 1.558 2.085; H -1.578 2.434 1.188; H -2.187 2.209 -0.968; H -2.728 0.649 -1.616; H -3.761 1.551 -0.481; H -2.270 -1.159 1.486; H -2.749 -1.290 -0.209; H -3.807 -0.443 0.957; O -0.053 -1.322 -1.311; C 0.877 -1.137 -2.316; C 0.425 -1.813 -3.598; C 1.109 0.357 -2.583; N 1.332 1.087 -1.334; C 1.080 2.511 -1.466; C 2.670 0.864 -0.796; H 1.852 -1.583 -2.038; H -0.529 -1.392 -3.925; H 1.157 -1.693 -4.402; H 0.279 -2.878 -3.418; H 1.939 0.517 -3.286; H 0.197 0.759 -3.036; H 1.797 2.991 -2.147; H 1.159 2.984 -0.486; H 0.076 2.674 -1.857; H 2.859 -0.204 -0.698; H 2.739 1.316 0.193; H 3.438 1.296 -1.452"}}, {"species": "Zn(dmap)", "name": "(1-dimethylamino-2-propoxo)zinc", "formula": "C5H12NOZn", "spin": "doublet", "⟨S²⟩_in_ωB97M-V": 0.752, "starts_relaxed": {"by the learned potential": 24, "by DFT, until clearly higher": 1}, "in_PBE0-D3(BJ)": {"bonds_to_the_centre": [{"ligand": "dmap", "count": 1, "binds": "by 2 of its 2 possible donor atoms", "distances_Å": {"Zn–O": 1.866, "Zn–N": 2.237}, "sum_of_those_bonds'_orders": 0.52, "ligand's_intrinsic_charge_e": -0.79}], "angles_degrees": {"N–Zn–O": [86]}, "centre's_charge_e": {"intrinsic": 0.79, "Bader": 0.59}, "centre's_intrinsic_spin_population": 0.77, "dipole_moment_D": 4.42, "highest_filled_level_eV": -4.97, "orbital_gap_eV": 2.96, "zero_point_energy_kJ_per_mol": 451.2, "entropy_at_298_K_J_per_mol_K": 416, "strongest_harmonic_infrared_bands_[cm⁻¹,km/mol]": [[609, 44], [1169, 73], [2905, 71], [2998, 61], [3005, 99]], "atoms_Å": "Zn 0.000 0.000 0.000; O -0.120 0.593 -1.765; C 0.483 -0.230 -2.700; C 1.026 0.586 -3.861; C 1.623 -1.042 -2.077; N 1.212 -1.688 -0.828; C 0.315 -2.810 -1.069; C 2.356 -2.109 -0.036; H -0.252 -0.944 -3.118; H 0.214 1.151 -4.319; H 1.771 1.298 -3.500; H 1.483 -0.050 -4.625; H 2.434 -0.350 -1.832; H 2.011 -1.788 -2.785; H -0.565 -2.476 -1.617; H 0.812 -3.598 -1.651; H -0.009 -3.230 -0.116; H 2.951 -2.869 -0.560; H 2.013 -2.527 0.912; H 2.995 -1.251 0.175"}}, {"species": "dmap", "name": "1-dimethylamino-2-propoxyl radical", "formula": "C5H12NO", "smiles": "C[C@H]([O])CN(C)C", "spin": "doublet", "⟨S²⟩_in_ωB97M-V": 0.758}], "notes_on_the_results": {"doubts": ["ωB97M-V's reaction energy is 31 kJ/mol below CCSD(T)'s 459 (both electronic), so the main value is unsure."]}, "run_times": ["search over shapes, conformers and spins, with the learned potential OrbMol-v2, 3 runs (19 to 39 atoms): 47 to 206 s each on 4 vCPUs (AMD EPYC, Intel Xeon).", "PBE0-D3(BJ) relaxations and vibrations, in the DFT code (39 atoms): 577 s on 16 vCPUs (AMD EPYC).", "single points in four functionals, with PBE0's charges and bond orders, in the DFT code (39 atoms): 311 s on 16 vCPUs (AMD EPYC).", "PBE0-D3(BJ) relaxations and vibrations, in the DFT code, 2 runs (19 to 20 atoms): 68 to 230 s each on 8 vCPUs (AMD EPYC).", "single points in four functionals, with PBE0's charges and bond orders, in the DFT code, 2 runs (19 to 20 atoms): 81 to 141 s each on 8 vCPUs (AMD EPYC).", "CCSD(T) in a triple-zeta basis, and MP2 in a quadruple-zeta one, in the DFT code, 2 runs (20 to 39 atoms): 56 to 158 s each on one H200.", "CCSD(T) in a triple-zeta basis, and MP2 in a quadruple-zeta one, in the DFT code, in which at least one calculation stopped for want of memory (19 atoms): 91 s on 16 vCPUs (AMD EPYC).", "CCSD(T) in a triple-zeta basis, and MP2 in a quadruple-zeta one, in the DFT code (19 atoms): 592 s on 32 vCPUs (AMD EPYC).", "PBE0-D3(BJ) single points of the two unrelaxed fragments, in the DFT code (19 atoms): 19 s on 16 vCPUs (AMD EPYC)."]}